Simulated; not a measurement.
{"material": "amorphous Zr₅₄Al₄₆ oxynitride with 31% N", "family": "amorphous high-κ oxides", "design": {"base": "Zr", "second": "Al", "second_percent": 46, "third": null, "third_percent": 0, "fourth": null, "fourth_percent": 0, "nitrogen": 31}, "nominal_atomic_percent": {"Al": 18.16, "N": 18.76, "O": 41.75, "Zr": 21.32}, "method": "The learned potential PET-MAD-S 1.6 cooled 6 melts of about 100 atoms (starting temperature 3700 to 4200 K) at 81 to 92 K/ps, with its pressure corrected to DFT's, to 45% of their starting temperature, and then to 300 K in a few ps. r²SCAN+rVV10 then relaxed each glass's atoms and volume at 0 K. Springs kept the hot anions from pairing. So fast a quench leaves more disorder than a real glass has, and the composition may really crystallise or unmix. VASP then calculated the cells in r²SCAN+rVV10 at one k-point, without spin. A cell counts as relaxed if no force is over 0.15 eV/Å. A learned potential proposes how the ions follow a strain or a field, and directions in which it slides are pinned. That can leave one cell's modulus a fifth too high. The moduli are Voigt's averages, an upper bound. Neighbours are counted within 1.32 times the cation's usual distance to its three nearest anions, and their means are over the cations. The mean bond length averages each kind of bond's median. The formation energy is from the elements' crystals and molecules, whose runs had their own cutoff and k-meshes, with no correction. The electrons' responses are plain r²SCAN's. The spectrum is of independent electrons on a finer mesh, with the empty bands raised by HSE06's shift. Tauc's line is fitted where α is 30,000 to 200,000 per cm, and no gap is given where it ends well below the cells' lowest transitions. The index is at 633 nm, from ε∞ in a finite field, with that spectrum's dispersion.", "check_against_measurements": {"summary": "Against measurements on dense films and bulk glasses of oxides and oxynitrides, this method's mean error, and its root-mean-square error in a change, were: density 1% low and 5% (45 cases); Young's modulus 18% low and 21% (29 cases); index 1% high and 3% (34 cases); dielectric constant κ 3% low and 37% (76 cases); Tauc gap 13% low and 23% (31 cases, and 1 with no value). Over amorphous materials of all sorts, they were 1% high and 2% for 50 bond lengths, and 1% high and 13% for 53 coordination numbers. No formation energy or thermal conductivity was compared.", "properties": {"density": {"bar": "met", "least_change_taken_as_resolved": "12%"}, "Young's modulus": {"bar": "missed, with an error in a change of 21% (23% among films), against a bar of 11% and 64% for predicting no change", "least_change_taken_as_resolved": "26%"}, "refractive index": {"bar": "missed, with an error in a change of 4.1% among films, against a bar of 3.5% and 19% for predicting no change", "least_change_taken_as_resolved": "7%"}, "dielectric constant κ": {"bar": "missed, with an error in a change of 37% (45% among films), against a bar of 15% and 90% for predicting no change", "least_change_taken_as_resolved": "57%"}, "Tauc gap": {"bar": "missed, with an error in a change of 23%, against a bar of 9% and 39% for predicting no change", "least_change_taken_as_resolved": "26%"}, "mean bond length": {"bar": "missed, with an error in a change of 2.7% among films, against a bar of 2% and 22% for predicting no change", "least_change_taken_as_resolved": "4%"}, "mean coordination number": {"bar": "missed, with an error in a change of 13% (15% among films), against a bar of 10% and 69% for predicting no change", "least_change_taken_as_resolved": "17%"}}}, "known_limit": "In the comparison with measurements, five of nine films with much La or Zr had a calculated κ of 1.6 to 1.8 times the measured one, though two of LaLuO₃ had a third too little. So a rise in κ that comes from adding either may not be real.", "density_g_per_cm3": {"mean": 4.656, "standard_error": 0.025, "cells": 6}, "youngs_modulus_gpa": {"mean": 154.364, "standard_error": 5.568, "cells": 6}, "refractive_index": {"mean": 2.221, "standard_error": 0.009, "cells": 4}, "static_dielectric_constant": {"mean": 20.717, "standard_error": 0.871, "cells": 4}, "tauc_gap_ev": {"mean": 3.732, "standard_error": 0.041, "cells": 4}, "mean_coordination": {"mean": 5.381, "standard_error": 0.013, "cells": 6}, "mean_bond_length_angstrom": {"mean": 2.04, "standard_error": 0.003, "cells": 6}, "formation_energy_ev_per_atom": {"mean": -2.8, "standard_error": 0.006, "cells": 6}, "reuss_lower_bound_on_youngs_modulus_gpa": 142.004, "neighbours": {"Al": {"N": {"number": 1.435, "median_distance_angstrom": 1.868}, "O": {"number": 2.972, "median_distance_angstrom": 1.808}}, "N": {"Al": {"number": 1.384, "median_distance_angstrom": 1.868}, "Zr": {"number": 2.5, "median_distance_angstrom": 2.168}}, "O": {"Al": {"number": 1.284, "median_distance_angstrom": 1.808}, "Zr": {"number": 2.056, "median_distance_angstrom": 2.166}}, "Zr": {"N": {"number": 2.188, "median_distance_angstrom": 2.168}, "O": {"number": 4.016, "median_distance_angstrom": 2.166}}}, "spectrum": {"note": "Near and below the gap it includes the defect states that so fast a quench leaves.", "photon_energy_ev": [2.7, 3.2, 3.7, 4.2, 4.7, 5.2, 5.7, 6.2, 6.7], "epsilon_2": [0.0, 0.0, 0.063, 0.414, 1.52, 2.537, 3.355, 4.115, 4.614]}, "notes_on_the_results": {"remarks": ["HSE06's highest filled and lowest empty levels at Γ, which may be a defect's, lie 3.51, 3.67, 3.43, 3.88 eV apart in the cells. It puts the six levels on each side of the gap 0.90 eV further apart, on average, than r²SCAN does.", "Tauc's line is fitted to the cells' mean r²SCAN spectrum of independent electrons, raised by that much, where α is 30,000 to 200,000 cm⁻¹. α first reaches 10,000 cm⁻¹ at 3.85 eV and 100,000 cm⁻¹ at 4.60 eV.", "The cells' own indices are 2.220, 2.247, 2.208, 2.207, and those cells' mean density is 4.670 g/cm³."]}, "run_times": ["melt and quench on the learned potential PET-MAD-S 1.6 (with VASP's single points, to correct its pressure), 6 runs (99 to 101 atoms): 2,784 to 6,536 s each on 4 vCPUs (AMD EPYC, Intel Xeon).", "r²SCAN+rVV10 relaxation in VASP, 6 runs (99 to 101 atoms): 283 to 1,797 s each on 16 vCPUs (AMD EPYC, Intel Xeon).", "r²SCAN response to a field in VASP, 4 runs (99 to 101 atoms): 1,095 to 2,064 s each on 16 vCPUs (AMD EPYC, Intel Xeon).", "r²SCAN+rVV10 force constants in VASP, 4 runs (99 to 101 atoms): 566 to 785 s each on 16 vCPUs (AMD EPYC, Intel Xeon).", "r²SCAN+rVV10 elastic constants in VASP, 6 runs (99 to 101 atoms): 726 to 5,971 s each on 16 vCPUs (AMD EPYC, Intel Xeon).", "HSE06 levels in VASP, 4 runs (99 to 101 atoms): 184 to 281 s each on 16 vCPUs (AMD EPYC).", "r²SCAN optical spectrum in VASP, 4 runs (99 to 101 atoms): 606 to 861 s each on 16 vCPUs (AMD EPYC)."]}